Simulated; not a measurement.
{"step": "cyclo[CCCHCHCHCH]* → CHCHCHCHCC*", "face": "Mo(111)", "about": "Part of a network of reactions for the thermal atomic layer deposition of Mo on itself. The slab was cut from the crystal at rev-vdW-DF2's lattice (a = 3.149 Å), and is 9.7 Å thick, with its lowest 50% of atoms held. In rev-vdW-DF2 its surface energy is 8% above that of the lowest face that was tried, (110). In rev-vdW-DF2's tests of this slab with Cl, CO and an adatom, a finer k-mesh than the energies' moved an energy of adsorption by up to 0.03 eV (1.5%), a wider cell (where the site was the same) by 0.010 eV (0.6%), and more held layers by 0.06 eV (3.7%), where the percentages are of those energies' mean size.", "method": "Plane-wave PAW DFT in our DFT code. rev-vdW-DF2 made the structures and vibrations, from starts that learned potentials proposed, and r²SCAN+rVV10, optB88-vdW and RPBE are single points on those structures. optB88-vdW is close kin to rev-vdW-DF2, so their agreement shows little, and RPBE has no dispersion, so it binds large fragments too weakly. A star marks what is adsorbed. Each fragment is alone in its cell on a clean face, where a film that grows is crowded and rough. Energies are electronic, with no zero-point energy unless they say so. The slab is Mo84, with its lowest 42 atoms held, in a cell of 1.20 nm² by 27.5 Å, with a dipole correction. Its k-mesh is 2×2 shifted for structures and 3×3 shifted for energies, which are extrapolated from a Gaussian smearing of 0.2 eV. Each energy had a search for lower electronic states. rev-vdW-DF2's also tested for a magnet, and the other methods have spin only where it found one. Wavenumbers are with the slab held still, so by the reduced mass the stretch of a bond to one of its atoms is too low, by up to about half where that atom is much the lighter. Reactants and products are each at their lowest found, and apart, from runs that aren't among those timed here. Atoms count as bonded within 1.22 times the sum of their covalent radii plus 0.1 Å, and hollows of different stacking aren't told apart.", "search": "The learned potential PET-MAD began 18 scans and 40 guesses with the bonds half made, and refined the lowest, which it also tried at 24 other places. Another learned potential climbed from 32 copies of the lowest tops. DFT tried 2 of the lowest paths, and a lower one may exist. Moves between sites and conformers are taken to be faster than the step. One calculator jumped between all these structures, which is the likely cause of any warning on its trajectory's energy.", "known_errors": ["Against 15 barriers of small molecules on Ru, Rh, Ir and NiAl, derived from measurements (three are those of functionals that match molecular beams, one of them RPBE), the mean absolute error was 0.41 eV (46% of the mean size) in rev-vdW-DF2, 0.50 (55%) in r²SCAN+rVV10, 0.35 (39%) in optB88-vdW and 0.16 (18%) in RPBE. On average rev-vdW-DF2 put the 7 from the gas 0.56 eV (77%) too low, the 5 splittings on the surface 0.29 eV (31%) too low and the 3 recombinations 0.28 eV (22%) too high. In rev-vdW-DF2, 29 differences between them of over 0.2 eV (0.87 on average) were 58% off, and 86% had the right sign. So rev-vdW-DF2 missed our pass mark (0.2 eV and 25%, with differences under 50% off and 85% right in sign). RPBE met it. Trends between faces are barely tested. No measured case had a halogen, a precursor or a large ligand, or was on Mo or a silicide.", "A random 162 steps were searched again on PET-MAD alone, about three times as hard and from another seed. In rev-vdW-DF2 its top was over 0.1 eV lower (about 14% of a typical barrier) in 24, and that much higher in 11. Only 10 of the lower ones were converged saddles that lead to the products, and those were at most 0.5 eV lower.", "As a test of the program alone, VASP made r²SCAN+rVV10 single points on the same structures for 1099 steps of smaller fragments without spin. Its barriers differed from our DFT code's by a mean 0.004 eV (0.6% of their mean size), and by at most 0.03."], "outcome": "The top is a saddle that was converged on DFT's forces, with a negative curvature along its mode. DFT relaxations from its two sides gave the structures before and after it. Those could stop at 0.05 eV/Å, so either may be a shelf and no true minimum.", "top_above_the_reactants_eV": {"rev-vdW-DF2": 0.65, "r²SCAN+rVV10": 0.61, "optB88-vdW": 0.71, "RPBE": 0.72, "range": "0.11 eV, 16% of their mean size (0.10 eV without RPBE)"}, "reaction_energy_eV": {"rev-vdW-DF2": -0.24, "r²SCAN+rVV10": -0.32, "optB88-vdW": -0.24, "RPBE": -0.24, "range": "0.08 eV, 31% of their mean size (0.08 eV without RPBE)", "signs": "agree"}, "rates": {"about": "By transition-state theory, at kT/h over the highest in free energy of the top and the two sides, with no tunnelling, diffusion or count of equivalent paths. Where two fragments meet, a constant is per site, and is to be multiplied by both coverages. The adsorbate's atoms vibrate harmonically on a rigid slab, with imaginary modes and those under 50 cm⁻¹ raised to that, which understates the entropy of what is loosely bound.", "°C": [200, 300, 400], "forward": {"rev-vdW-DF2_zero_point_change_to_the_top_eV": -0.08, "rev-vdW-DF2_prefactor_over_the_top_at_300_°C_per_s": "3.7e+12", "log10_rate_constant_per_s": {"rev-vdW-DF2": [6.5, 7.6, 8.4], "r²SCAN+rVV10": [6.9, 7.9, 8.6], "optB88-vdW": [5.9, 7.1, 8.0], "RPBE": [5.8, 7.0, 7.9], "range": [1.1, 0.9, 0.7], "range_without_RPBE": [1.0, 0.8, 0.6]}}, "backward": {"rev-vdW-DF2_zero_point_change_to_the_top_eV": -0.03, "rev-vdW-DF2_prefactor_over_the_top_at_300_°C_per_s": "4.7e+12", "log10_rate_constant_per_s": {"rev-vdW-DF2": [3.6, 5.2, 6.3], "r²SCAN+rVV10": [3.1, 4.8, 6.0], "optB88-vdW": [2.9, 4.7, 5.9], "RPBE": [2.8, 4.5, 5.7], "range": [0.8, 0.7, 0.6], "range_without_RPBE": [0.7, 0.5, 0.4]}}}, "in_rev-vdW-DF2": {"apart": {"cyclo[CCCHCHCHCH]*": "C to 4 Mo (×2); C to 1 Mo (×3)", "CHCHCHCHCC*": "C to 4 Mo; C to 3 Mo; C to 1 Mo (×2); C to 2 Mo (×2)"}, "along_the_path": {"before": {"eV_against_the_top_on_the_structures_mesh": -0.5, "parting_C2–C3_Å": 1.49, "bonded": "C to 4 Mo (×2); C to 1 Mo (×3); C to 2 Mo"}, "top": {"eV_against_the_top_on_the_structures_mesh": 0.0, "parting_C2–C3_Å": 2.02, "bonded": "C to 3 Mo; C to 4 Mo; C to 2 Mo (×3); C to 1 Mo"}, "after": {"eV_against_the_top_on_the_structures_mesh": -0.89, "parting_C2–C3_Å": 3.15, "bonded": "C to 3 Mo; C to 4 Mo; C to 2 Mo (×2); C to 1 Mo (×2)"}}, "at_the_top": {"bonds_to_the_slab_Å": {"C1–Mo(s)": [2.12, 2.4, 2.54], "C2–Mo(s)": [2.17, 2.27, 2.31, 2.52], "C3–Mo(s)": [2.06, 2.36], "C5–Mo(s)": [2.46, 2.56], "C7–Mo(s)": [2.21], "C9–Mo(s)": [2.38, 2.65]}, "own_bonds_Å": {"C1–C2": 1.41, "C3–C5": 1.46, "C5–C7": 1.44, "C1–C9": 1.44, "C7–C9": 1.43}, "bader_charge_e": -1.98, "bader_charges_e": {"C1": -0.48, "C2": -0.67, "C3": -0.44, "C5": -0.19, "C7": -0.17, "C9": -0.18}, "work_function_eV": {"clean": 4.27, "with_it": 3.93}, "d_band_centre_of_the_bonded_atoms_when_clean_eV": -0.17, "largest_move_of_a_slab_atom_Å": 0.16, "wavenumbers_cm-1": "381i 171 219 233 246 274 323 377 421 458 511 577 678 688 745 813 865 900 936 1037 1071 1165 1259 1318 1352 1371 2764 2993 3037 3073", "structure_Å": "C1 0.00 0.00 0.90; C2 -1.05 -0.91 0.65; C3 -0.41 -2.67 1.42; H4 -1.04 -3.17 2.20; C5 0.99 -2.55 1.81; H6 1.36 -3.43 2.35; C7 1.65 -1.34 2.20; H8 2.47 -1.38 2.93; C9 1.19 -0.08 1.71; H10 1.59 0.84 2.15; Mo(s) -0.24 -0.91 -1.46; Mo(s) 1.48 1.07 -0.66; Mo(s) -1.18 1.53 0.03; Mo(s) -2.88 -0.41 -0.67; Mo(s) -1.95 -2.80 0.05; Mo(s) 0.62 -3.39 -0.58; Mo(s) 2.35 -1.41 0.11"}}, "run_times": ["a search for a fragment's poses with the learned potential PET-MAD (94 atoms): 471 s on 16 vCPUs (Intel Xeon).", "a search for a step's saddles with the learned potential PET-MAD (94 atoms): 425 s on 16 vCPUs (Intel Xeon).", "rev-vdW-DF2 search for a saddle and its ends in our DFT code, with the learned potential PET-MAD choosing the steps (94 atoms): 897 s on 16 vCPUs (Intel Xeon).", "rev-vdW-DF2 relaxation of a slab in our DFT code (84 atoms): 71 s on 16 vCPUs (Intel Xeon).", "rev-vdW-DF2 single point on a slab in our DFT code, with a search for lower electronic states, 3 runs (84 to 94 atoms): 73 to 604 s each on 16 vCPUs (AMD EPYC, Intel Xeon).", "r²SCAN+rVV10 single point on a slab in our DFT code, with a search for lower electronic states, 2 runs (84 to 94 atoms): 220 to 329 s each on 16 vCPUs (AMD EPYC).", "optB88-vdW single point on a slab in our DFT code, with a search for lower electronic states, 2 runs (84 to 94 atoms): 70 to 127 s each on 16 vCPUs (AMD EPYC, Intel Xeon).", "RPBE single point on a slab in our DFT code, with a search for lower electronic states, 2 runs (84 to 94 atoms): 80 to 99 s each on 16 vCPUs (AMD EPYC).", "searches for saddles and their ends with a learned potential, and not DFT (94 atoms): 34 s on one shared H100.", "rev-vdW-DF2 force constants of an adsorbate by finite differences in our DFT code, 2 runs (94 atoms): 1,040 to 1,385 s each on 16 vCPUs (AMD EPYC, Intel Xeon)."]}